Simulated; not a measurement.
{"film": "amorphous In–Ga oxide (In:Ga = 1:1)", "defect": "an oxygen vacancy", "method": "Plane-wave PAW DFT in VASP 6.6.1, with the potentials In_d, Ga_d_GW, Zn, O and H, at 450 eV, in a periodic amorphous cell of about 72 metal atoms, made self-consistent at the one k-point (¼, ¼, ¼). Each run begins with a rough one in PBEsol, which in a charged cell gives a BRMIX warning, as it starts from neutral atoms. Every run is a single point at a structure that r²SCAN relaxed in our DFT code, in a cell that a learned potential had quenched. A defect's structure is a minimum from a search about one site. It needn't be the lowest there, nor its charge the stable one. The cell has one defect for about 100 O, and a uniform background cancels any charge. Its O are matched to the perfect film's by the least movement, which also names any vacant site, and a distance from the defect is from the nearest of that site and its H. r²SCAN and LAK are meta-GGAs, and HSE06 is a screened hybrid. A quadrupole coupling, as NMR sees it, is C_Q = eQV_zz/h, where V_zz is the largest principal value in size of the electric field gradient at the nucleus, with the atoms at rest and no spin. η is that tensor's asymmetry, from 0 to 1, and near 1 the sign of C_Q means little. Q is 2.85783 for ²H, −25.58 for ¹⁷O, 772 for ¹¹⁵In, 107 for ⁷¹Ga and 122 for ⁶⁷Zn, in mb (Pyykkö, Mol. Phys. 116, 1328, 2018), the last good to 8%. The cores are frozen, so their polarisation is left out. The atoms described are any H, any hydroxyl's O, the nearest metal to any H on metal and, where electrons are trapped, the nearby metal or pair of metals whose spheres gain most s electrons in r²SCAN. Beside an H, those must also match the metals that hold the electrons in our DFT code. If that leaves no O or no metal, the most changed one is added, which is that within 4 Å whose 1s level the defect moves most, up or down. In, Ga and Zn count as bonded to O within 2.65, 2.35 and 2.5 Å, and to H within 2.45, 2.2 and 2.25, and H to O within 1.3.", "film's_making": "The film is modelled by 8 cubic, periodic and stoichiometric cells of 180 atoms, with no surface and no hydrogen of their own. A learned potential cooled each from a melt, at 10 K/ps from 1,900 to 700 K, at no pressure. r²SCAN relaxed the cells to zero pressure, though a cube keeps a shear stress of about 1 GPa, and aged them: it put a vacancy (neutral, and +2) or a proton at each O, or a hydride beside each metal atom, relaxed, undid that and relaxed again, and kept any form that was over 0.04 eV lower with no O–O or metal–metal bond. A wider search can still find lower ones. A sputtered or ALD film isn't made so, and its structure may differ.", "known_errors": "Against PySCF's r²SCAN with all electrons in 11 small molecules, the gradients at In, Ga and Zn were on average 10 to 12% too small with the usual potentials, and 2 to 4% with semicore ones, which free the next s and p shells. With either they were about 4% too small at O, and 3% too large at H. In four cells of amorphous InGaZnO₄, semicore potentials raised In's by 10%, Ga's by 9% and Zn's by 4%. No value here is corrected for that. In five defects' cells with the usual potentials, a cutoff of 600 eV or four k-points moved an element's in r²SCAN by under 1% on average. No larger cell was tried, and no second code has repeated a film.", "lab_check": "Against seven measured couplings of Zn, Ga and O in crystalline oxides and hydroxides, r²SCAN's median miss was 20%, which misses our bar of 15%, LAK's 20% and HSE06's 18%. r²SCAN's were 20 to 26% too small at three Ga, 43% at the one Zn, and up to 17% too large at three O. With semicore potentials, which we tried afterwards, its median miss was 18%. We found none at In or H, or in a film.", "series": "Quadrupole couplings: oxygen vacancies in amorphous In–Ga oxide (In:Ga = 1:1)", "cell": {"name": "cell 3, site 133", "atoms_with_no_defect": "In36 Ga36 O108", "side_Å": 13.2, "film's_density_g/cm³": 6.02}, "charge": "0", "metals_about_the_vacant_site_in_the_perfect_film": "In2Ga", "atoms_within_4_Å_of_the_defect_or_described_below,_by_their_numbers_in_this_cell,_xyz_in_Å": "the vacant site: 0.00 0.00 0.00; In 26: 0.91 0.95 0.82; In 12: 0.84 -0.96 -1.31; Ga 41: -2.00 -1.01 0.19; O 159: -1.06 -2.06 -0.98; O 140: -2.44 0.67 -0.63; O 78: -1.64 -0.95 1.98; O 77: 1.41 -0.93 2.18; O 174: 0.63 3.01 -0.14; O 92: 3.00 1.09 0.18; O 95: 0.29 1.82 2.62; O 135: 2.60 -1.88 -0.29; O 143: -0.78 0.12 -3.15; O 151: 2.19 0.23 -2.72; Ga 61: -2.42 0.71 -2.53; Ga 52: 2.87 -1.79 1.49; In 24: -0.03 -2.20 3.01; Ga 43: 3.42 1.11 -1.61; O 124: 1.34 -2.55 -2.70", "nuclei": [{"nucleus": "¹⁷O of atom 140", "is": "the most changed O within 4 Å", "neighbours_(and_how_many_O_each_metal_has)": "Ga at 1.86 Å (4 O), Ga at 1.90 Å (4 O), Ga at 1.92 Å (4 O)", "from_the_defect_Å": 2.61, "in_the_perfect_film": "Ga at 1.83 Å (4 O), Ga at 1.86 Å (4 O), Ga at 1.96 Å (5 O)", "moved_from_there_Å": 0.08, "in_the_perfect_film_in_r²SCAN": {"C_Q_MHz": 5.93, "η": 0.17}, "C_Q_MHz": {"r²SCAN": 5.49, "LAK": 5.19, "HSE06": 5.65}, "η": {"r²SCAN": 0.18, "LAK": 0.19, "HSE06": 0.17}}, {"nucleus": "¹¹⁵In of atom 26", "is": "a metal with a share of the trapped electrons", "neighbours": "O at 2.09, 2.19, 2.29 and 2.38 Å; nearest metal In at 2.87 Å", "from_the_defect_Å": 1.55, "in_the_perfect_film": "O at 2.03, 2.09, 2.12, 2.26, 2.41 and 2.47 Å; nearest metal Ga at 3.03 Å", "moved_from_there_Å": 0.51, "s_electrons_gained_in_r²SCAN": 0.12, "in_the_perfect_film_in_r²SCAN": {"C_Q_MHz": 209, "η": 0.46}, "C_Q_MHz": {"r²SCAN": -272, "LAK": -279, "HSE06": -288}, "η": {"r²SCAN": 0.44, "LAK": 0.42, "HSE06": 0.42}}, {"nucleus": "¹¹⁵In of atom 12", "is": "a metal with a share of the trapped electrons", "neighbours": "O at 2.17, 2.21, 2.23 and 2.29 Å; nearest metal In at 2.87 Å", "from_the_defect_Å": 1.83, "in_the_perfect_film": "O at 2.02, 2.09, 2.16, 2.19, 2.21 and 2.61 Å; nearest metal Ga at 3.05 Å", "moved_from_there_Å": 0.22, "s_electrons_gained_in_r²SCAN": 0.11, "in_the_perfect_film_in_r²SCAN": {"C_Q_MHz": -320, "η": 0.75}, "C_Q_MHz": {"r²SCAN": -268, "LAK": -285, "HSE06": -288}, "η": {"r²SCAN": 0.7, "LAK": 0.65, "HSE06": 0.68}}], "other_atoms_within_4_Å": {"columns": "the atom (and its neighbours), its distance from the defect in Å, C_Q in MHz in the perfect film in r²SCAN, the same here in r²SCAN, LAK and HSE06, and η here in r²SCAN", "rows": ["Ga 41 (4 O, was 5 O) 2.25 11.1 -16.1 -16.1 -16.8 0.42", "O 159 (InGa2) 2.51 4.20 5.01 4.59 5.24 0.74", "O 78 (In2Ga) 2.73 6.14 5.67 5.28 5.94 0.21", "O 77 (In2Ga, was In3Ga) 2.76 -3.23 4.85 4.56 5.08 0.63", "O 174 (InGa2) 3.08 6.41 6.38 5.97 6.56 0.22", "O 92 (In2Ga) 3.20 4.60 4.85 4.51 5.07 0.43", "O 95 (In2Ga) 3.20 5.76 6.20 5.76 6.46 0.27", "O 135 (In2Ga) 3.22 5.07 4.86 4.42 5.10 0.55", "O 143 (In2Ga, was In3Ga) 3.24 3.53 3.63 3.47 3.79 0.46", "O 151 (In3Ga) 3.50 -2.16 -2.29 -2.19 -2.42 0.22", "Ga 61 (4 O) 3.57 -3.5 8.0 8.0 8.2 0.51", "Ga 52 (4 O) 3.69 23.4 22.3 22.4 23.3 0.33", "In 24 (5 O) 3.73 -252 -350 -348 -370 0.50", "Ga 43 (4 O) 3.94 6.6 6.9 6.9 7.1 0.52", "O 124 (In4) 3.95 3.07 3.16 3.04 3.25 0.78"]}, "run_times": ["r²SCAN ground state, with core levels and field gradients, in VASP, 2 runs (179 to 180 atoms): 501 to 666 s each on 16 vCPUs (Intel Xeon).", "LAK ground state, with core levels and field gradients, in VASP (179 atoms): 793 s on 16 vCPUs (AMD EPYC).", "HSE06 ground state, with core levels and field gradients, in VASP (179 atoms): 3,082 s on 16 vCPUs (Intel Xeon)."]}